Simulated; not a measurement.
{"formula": "MoAl3", "space_group": "C2/m", "property": "core-level binding energy in X-ray photoemission", "of": {"line": "Mo 3d5/2"}, "method": {"name": "HSE06 without the valence electrons' spin–orbit coupling, with a core electron taken out of one atom in a supercell of 48 atoms, and the valence electrons relaxed (ΔSCF)", "program": "Our DFT code for the core holes in HSE06, with its own PAW data, and our DFT code for the rest", "known_error": "In our tests without moments, this calculation in HSE06 put 15 measured lines of elements past Ti too low by 0.4 to 2.8 eV, so only differences between one element's crystals should be set against measurements. None of those tests took the electron out of a crystal that is treated as having no gap, as is done here."}, "notes": ["The sites of Mo are numbered as the structure lists them, and a value without a site is the mean over its atoms.", "The energies are the calculation's own, with no measured line to set their scale. In the supercell, our DFT code's search for a lower state of the electrons was off. Satellites, vibrations and surfaces are left out.", "The remaining notes are on the crystal's structure and ground state.", "A measured crystal that otherwise matches it is reported with a distortion to a lower symmetry, which the calculated one lacks."], "caution": "The crystal's structure or ground state is in some doubt; see the notes after the results.", "structure": {"cell": {"a": 16.374, "b": 3.585, "c": 8.345, "beta": 102.07}, "sites": [["Mo", "4i", 0.0734, 0, 0.1788], ["Mo", "4i", 0.3048, 0, 0.272], ["Al", "4i", 0.0655, 0, 0.6776], ["Al", "4i", 0.1875, 0, 0.9698], ["Al", "4i", 0.1889, 0, 0.4799], ["Al", "4i", 0.3124, 0, 0.7795], ["Al", "4i", 0.4343, 0, 0.5798], ["Al", "4i", 0.4401, 0, 0.0842]], "relaxed_in": "r²SCAN", "starting_structure": "a measured one from the Crystallography Open Database"}, "values": {"binding_energy_from_the_fermi_level_eV": 226.09, "binding_energy_from_the_fermi_level_by_site_eV": {"Mo1": 226.09, "Mo2": 226.09}, "counted_from": "the Fermi level"}, "ground_state": {"method": "r²SCAN", "program": "our DFT code", "energy_above_hull_meV_per_atom": 0, "magnetic_order": "none"}, "notes_on_the_results": {"notes": ["The same calculation in plain r²SCAN gives a mean of 227.73 eV. Part of that difference is the core's own, and alike in all of the element's crystals.", "In rigid bands the hole's electron would lie 0.47 eV above the Fermi level on average, so it was taken out of the supercell. The charged supercell's potential is aligned by the far atoms, with no other correction for its images. The crystal may not screen that charge fully, which would leave the energy a little too low. We haven't tested the supercell's size in HSE06. In HSE06 its levels on this calculation's k-points leave a gap of 0.3 eV. The Fermi level's place within it is set by the smearing, so an energy that is counted from it is uncertain by up to that much.", "With the hole, our DFT code held the valence electrons' net moment at zero.", "The remaining notes are on the crystal's structure and ground state.", "The crystal's relaxation began in space group Cm with 16 atoms in the primitive cell, and ended within 0.03 Å of the higher symmetry of space group C2/m.", "An estimate puts this formula's other structure higher. It rests on a stored DFT result in VASP's r²SCAN, shifted by a fit to the scale of our DFT code's r²SCAN. Only the shift depends on a structure that a learned potential relaxed.", "The ground state's bands, in r²SCAN, touch or overlap only slightly, and that functional can close a real gap."]}, "run_times": {"this_property": ["Our DFT code, HSE06 single point (16 atoms, 108 k-points): 1.9 min on 16 vCPUs (AMD EPYC).", "Our DFT code, r²SCAN single point (16 atoms, 108 k-points): 15 s on 4 vCPUs (Intel Xeon).", "Our DFT code, HSE06 ΔSCF core-level binding energy from a ground state and a spin-polarised core-hole run, 2 runs (48 atoms, 36 k-points): 3.7 to 7.5 min each on 16 vCPUs.", "Our DFT code, r²SCAN ΔSCF core-level binding energy from a ground state and a spin-polarised core-hole run, 2 runs (48 atoms, 36 k-points): 74 to 84 s each on 16 vCPUs (Intel Xeon).", "Together these used 4.2 vCPU-hours."]}}